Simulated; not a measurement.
{"formula": "FeAl2", "space_group": "I4/mmm", "property": "optical response and colour of a metal", "method": {"name": "r²SCAN", "program": "dft", "known_error": "In our tests on 21 metals, its reflectance near 633 nm missed the measured one by 4 percentage points in the median, but by 19 to 28 in copper, TiN and AuAl₂, and in an earlier test by 38 in VN."}, "notes": ["The spectrum is that of independent particles, without local fields or spin–orbit coupling. The free electrons' damping isn't calculated, but taken as 0.1 eV. The transitions between bands are smeared by 0.1 eV, and their lifetimes, which would smooth peaks and dips, are left out.", "A reflectance is a flat surface's at normal incidence, and the colour is that of its mirror reflection in daylight. They and ε are means over polarisations. The film is free-standing and has that mean ε, and the sunlight is AM1.5G. The sphere is far smaller than the wavelength, and a value for a range is a mean over photon energy.", "These are the figures of the magnetic order that is given, and can change much with that order. The plasma energy and colour can be far off if the moments are false.", "The remaining notes are on the crystal's structure and ground state.", "r²SCAN can give a metal moments that are too large, or that the real one lacks, and can choose the wrong order."], "caution": "Some of these results are doubtful; see the notes after them.", "structure": {"cell": {"a": 2.998, "c": 8.444}, "sites": [["Fe", "2a", 0, 0, 0], ["Al", "4e", 0, 0, 0.3462]], "relaxed_in": "r²SCAN", "starting_structure": "a calculated one, made by putting other elements into a structure from the Materials Project or the Crystallography Open Database and relaxing it with the learned potential PET-OMat"}, "values": {"unscreened_plasma_energy_of_free_electrons_eV": null, "polarisation_of_plasmon_and_onset": "none, as they are those of the mean ε", "lowest_plasmon_eV": null, "interband_onset_eV": 0.74, "reflectance_percent": {"450 nm": 54, "550 nm": 54, "633 nm": 52, "650 nm": 52}, "permittivity_at_633_nm": {"ε1": 24, "ε2": 22}, "interband_ε2": {"0.5 eV": 0.0, "0.75 eV": 1.2, "1 eV": 6.1, "1.25 eV": 14, "1.5 eV": 14, "2 eV": 23, "3 eV": 28, "5 eV": 17}, "colour_CIELAB": {"L*": 78, "a*": 1, "b*": -1, "C*": 2}, "sunlight_absorbed_by_an_opaque_piece_percent": 49, "daylight_through_a_10_nm_film_percent": 16, "width_of_hyperbolic_range_eV": 0.0, "absorption_of_a_small_sphere_in_water_um2_per_um3": {"400 to 700 nm": 6.7, "700 to 1350 nm": 1.5}, "mean_interband_ε2_from_800_to_2500_nm": 7.3}, "ground_state": {"method": "r²SCAN", "program": "dft", "energy_above_hull_meV_per_atom": 0, "magnetic_order": "antiferromagnetic"}, "notes_on_the_results": {"notes": ["In this method it is a semimetal, whose few free carriers depend on how the Fermi level is smeared. Their plasma energy comes out about 0.3 eV (0.3 across c and 0.4 along c), which is too rough to count as a value, and the plasmon gets none either.", "Up to 8 eV, the mean ε₂ of the transitions between bands has local peaks of 28 at 2.9 eV and 21 at 4.4 eV. It first reaches 1 at 0.74 eV.", "At 633 nm, depending on the polarisation, it reflects 53% across c and 50% along c, a contrast of 3 points.", "The absorption of a small sphere of it in water has no strong, clear peak between 0.5 and 5 eV, but rises to 32 μm² per μm³ by 5 eV. The sphere's plasmon needs ε₁ near −3.5 and a small ε₂.", "From 4.62 eV to 4.98 eV, ε₁ is negative for one polarisation and positive for another, and that is the widest of several such stretches. But to count as hyperbolic it has to be larger in size than ε₂ in both, and no such range is 0.05 eV wide. Within that stretch it comes nearest at 4.80 eV, where ε is −2.6 + 16i across c and 2.4 + 16i along c.", "The remaining notes are on the crystal's structure and ground state.", "Learned potentials relaxed some other structures of this formula and put them higher, and DFT didn't calculate them, so one may still be lower."]}, "run_times": {"this_property": ["r²SCAN single point with independent-particle optics (6 atoms, 1,152 k-points, 35 empty bands, spin-polarised): 21 min on 4 vCPUs (AMD EPYC)."]}}